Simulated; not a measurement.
{"formula": "Ga5As3S3", "space_group": "Pmm2", "property": "second-order optical susceptibility", "method": {"name": "r²SCAN perturbation theory to third order, for the electrons at low frequency with the ions held", "program": "The DFT code, with our own scripts for the figures over directions", "known_error": "In our tests on CdTe, ZnGeP₂, GaAs and ZnO, whose gaps in r²SCAN are under 1.5 eV, the largest entries were 1.2, 1.2, 1.35 and 3.2 times those measured with infrared light (ZnO's by Zu et al., arXiv:2304.14532), and a smaller entry was far rougher."}, "notes": ["The response has local fields but no excitons, and keeps r²SCAN's own gap, which is about 1.3 eV on its k-mesh, though a mesh can miss the band edges.", "d is half of χ⁽²⁾, in Voigt's notation with x, y and z along a, b and c. Symmetry, and Kleinman's at low frequency, gives the entries that aren't listed, and all change sign in the inverted crystal.", "A powder's d is Kurtz and Perry's root mean square over orientations, which ignores phase matching. The largest d is a size, without its sign.", "A direction in square brackets is a lattice vector's.", "The remaining notes are on the crystal's structure and ground state.", "The gap in r²SCAN is typically 20 to 30% too narrow, by our tests."], "values": {"powder_d_pm_per_V": 32.6, "largest_d_with_pump_and_harmonic_polarised_alike_pm_per_V": 46.1, "light_polarised_for_that_d": "along [201]", "d_pm_per_V": {"d31": 39.6, "d32": -37.5, "d33": 1.75}, "refractive_indices_for_light_polarised": {"along a": 2.868, "along b": 2.753, "along c": 2.812}, "miller_ratio_pm_per_V": 0.099}, "structure": {"cell": {"a": 3.884, "b": 11.606, "c": 5.577}, "sites": [["Ga", "1a", 0, 0, 0], ["Ga", "2g", 0, 0.3454, 0.0274], ["Ga", "2h", 0.5, 0.1748, 0.5042], ["As", "1c", 0.5, 0, 0.2597], ["As", "2g", 0, 0.1767, 0.7627], ["S", "1b", 0, 0.5, 0.7964], ["S", "2h", 0.5, 0.3401, 0.2738]], "relaxed_in": "r²SCAN", "starting_structure": "a calculated one, made by putting other elements into a structure from the Materials Project or the Crystallography Open Database and relaxing it with the learned potential PET-OMat"}, "ground_state": {"method": "r²SCAN", "program": "dft", "energy_above_hull_meV_per_atom": 20, "magnetic_order": "none"}, "notes_on_the_results": {"notes": ["Miller's ratio is the powder's d over the cube of the mean linear susceptibility. The run bounds its own numerical error at 0.12 pm/V in an entry of d."]}, "run_times": {"this_property": ["r²SCAN DFPT Raman tensors and χ⁽²⁾ with their ground state (11 atoms, 48 k-points, 448-point k-mesh for the density and further k-points of its own for the field's response): 8.1 min on 16 vCPUs (AMD EPYC)."]}}